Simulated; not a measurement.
{"formula": "Cu2O", "space_group": "Imma", "property": "optical response and colour of a metal", "method": {"name": "r²SCAN", "program": "dft", "known_error": "In our tests on 21 metals, its reflectance near 633 nm missed the measured one by 4 percentage points in the median, but by 19 to 28 in copper, TiN and AuAl₂, and in an earlier test by 38 in VN."}, "notes": ["The spectrum is that of independent particles, without local fields or spin–orbit coupling. The free electrons' damping isn't calculated, but taken as 0.1 eV. The transitions between bands are smeared by 0.1 eV, and their lifetimes, which would smooth peaks and dips, are left out.", "A reflectance is a flat surface's at normal incidence, and the colour is that of its mirror reflection in daylight. They and ε are means over polarisations. The film is free-standing and has that mean ε, and the sunlight is AM1.5G. The sphere is far smaller than the wavelength, and a value for a range is a mean over photon energy.", "r²SCAN puts the filled d bands of Cu too high, so any transitions from them begin too low, in a true metal by some tenths of an eV.", "The remaining notes are on the crystal's structure and ground state.", "r²SCAN binds monovalent Cu in oxides too weakly against divalent Cu and the metal, by about 0.1 eV for each Cu atom in our test against measurement. So it makes Cu₂O unstable against CuO and Cu, though the real one is stable.", "r²SCAN puts Cu's and Ag's filled d levels too high, so such a compound's gap is typically 0.8 to 1.5 eV too narrow, and can close."], "caution": "Some of these results are doubtful; see the notes after them.", "values": {"unscreened_plasma_energy_of_free_electrons_eV": null, "polarisation_of_plasmon_and_onset": "none, as they are those of the mean ε", "lowest_plasmon_eV": null, "interband_onset_eV": null, "reflectance_percent": {"450 nm": 36, "550 nm": 32, "633 nm": 29, "650 nm": 28}, "permittivity_at_633_nm": {"ε1": 9.2, "ε2": 4.0}, "interband_ε2": {"0.5 eV": 3.9, "0.75 eV": 3.6, "1 eV": 3.3, "1.25 eV": 3.1, "1.5 eV": 3.6, "2 eV": 4.0, "3 eV": 11, "5 eV": 4.6}, "colour_CIELAB": {"L*": 63, "a*": -1, "b*": -6, "C*": 6}, "sunlight_absorbed_by_an_opaque_piece_percent": 70, "daylight_through_a_10_nm_film_percent": 52, "width_of_hyperbolic_range_eV": 0.0, "absorption_of_a_small_sphere_in_water_um2_per_um3": {"400 to 700 nm": 9.2, "700 to 1350 nm": 2.6}, "mean_interband_ε2_from_800_to_2500_nm": 3.5}, "structure": {"cell": {"a": 6.645, "b": 7.445, "c": 3.163}, "sites": [["Cu", "4a", 0, 0, 0], ["Cu", "4c", 0.25, 0.25, 0.25], ["O", "4e", 0, 0.25, 0.993]], "relaxed_in": "r²SCAN", "starting_structure": "a calculated one from the Open Quantum Materials Database"}, "ground_state": {"method": "r²SCAN", "program": "dft", "energy_above_hull_meV_per_atom": 148, "magnetic_order": "none"}, "notes_on_the_results": {"notes": ["In this method it is a semimetal, whose few free carriers depend on how the Fermi level is smeared. Their plasma energy comes out about 0.2 eV (0.3 along a, 0.2 along b and 0.1 along c), which is too rough to count as a value, and the plasmon gets none either.", "Up to 8 eV, the mean ε₂ of the transitions between bands has local peaks of 3.9 at 0.6 eV and 11 at 3.0 eV. It is already over 1 at 0.3 eV, the lowest energy that is looked at, so no onset is given.", "At 633 nm, depending on the polarisation, it reflects 28% along a, 31% along b and 27% along c, a contrast of 5 points by the unrounded values.", "The absorption of a small sphere of it in water has no strong, clear peak between 0.5 and 5 eV, but rises to 50 μm² per μm³ by 5 eV. The sphere's plasmon needs ε₁ near −3.5 and a small ε₂.", "From 3.13 eV to 3.85 eV, ε₁ is negative for one polarisation and positive for another, and that is the widest of several such stretches. But to count as hyperbolic it has to be larger in size than ε₂ in both, and no such range is 0.05 eV wide. Within that stretch it comes nearest at 3.28 eV, where ε is 2.0 + 6.5i along a, −1.4 + 9.4i along b and 5.8 + 7.7i along c.", "The remaining notes are on the crystal's structure and ground state.", "The crystal's relaxation began in space group Pnma with 12 atoms in the primitive cell, and ended within 0.03 Å of the higher symmetry of space group Imma.", "Another structure of this formula, a measured one (COD 9007497) in space group Pn-3m, lies 122 meV per atom below the crystal."]}, "run_times": {"this_property": ["r²SCAN single point with independent-particle optics (6 atoms, 864 k-points, 26 empty bands): 24 min on 4 vCPUs (AMD EPYC)."]}}